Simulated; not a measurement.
{"formula": "Na2ZnSn2S6", "space_group": "Fdd2", "property": "the band gap in LAK, TASK, mTASK or HLE17, semilocal stand-ins for a hybrid", "method": {"name": "a meta-GGA made for gaps, starting from the crystal as relaxed in r²SCAN+rVV10", "program": "VASP 6.6.1", "settings": {"functional": "TASK"}, "run_in": "TASK", "in_general": "Each meta-GGA is self-consistent on the ground state's structure and magnetic order, without spin–orbit coupling. Against measured gaps, our mean signed errors for s–p semiconductors and for insulators over 4.5 eV were: TASK +0.1 and −0.5 eV, mTASK +0.4 and +0.5, LAK −0.2 and −2.4, HLE17 −0.3 and −1.7, and r²SCAN −0.6 and −2.5. All were low for oxides with empty d shells, and TASK averaged −0.7 in oxides and fluorides. VASP gives the levels, and our own scripts find the band edges. Any check in GPAW calls Libxc through a wrapper of our own for LAK and HLE17, and makes some of its PAW files afresh."}, "structure": {"cell": {"a": 13.008, "b": 23.448, "c": 7.241}, "sites": [["Na", "16b", 0.0785, 0.2005, 0], ["Zn", "8a", 0, 0, 0.2376], ["Sn", "16b", 0.1225, 0.1111, 0.5143], ["S", "16b", 0.0372, 0.4208, 0.5545], ["S", "16b", 0.0547, 0.3629, 0.0762], ["S", "16b", 0.1044, 0.2648, 0.6724]], "relaxed_in": "r²SCAN+rVV10", "starting_structure": "a measured one from the Crystallography Open Database"}, "values": {"band_gap_in_TASK_in_eV": 2.89, "excess_of_the_least_direct_gap_over_the_band_gap_in_TASK_in_eV": 0}, "notes_on_the_results": {"notes": ["Band gap in TASK, by VASP, on the structure that r²SCAN+rVV10 gave: 2.89 eV, direct, at Γ.", "Band gap in r²SCAN+rVV10 itself, by our DFT code in the ground state: 2.18 eV, direct, at Γ."]}, "run_times": {"this_calculation": ["VASP, TASK ground state and band-edge search (22 atoms, 20 k-points): 13 min on 16 vCPUs (AMD EPYC)."]}}